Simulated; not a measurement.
{"formula": "Li4Dy3TmS8", "space_group": "R-3m", "property": "band gap", "method": {"name": "HSE06, without phonons or spin–orbit coupling", "program": "our DFT code", "known_error": "In our tests on six semiconductors with 4f electrons in the core, HSE06's gap was narrower than the measured one, mostly an edge of absorption, by 0.35 eV on average and by up to 0.6."}, "notes": ["Whether the gap is direct is left open, since the calculated cell is nearly 4 copies of a smaller one, whose bands it folds together.", "Real 4f levels can lie within the gap, and absorb light below it.", "The remaining notes are on the crystal's structure and ground state.", "Dy and Tm are calculated as trivalent, with their 4f electrons held in the core, so those moments and levels are left out. Their PAW files are pslibrary's, regenerated with an added f projector that was set by agreement with VASP.", "Tm's empty 4f level may really lie below the conduction band, and narrow the gap."], "values": {"band_gap_eV": 2.85, "gap_type": null, "least_direct_gap_eV": null}, "structure": {"cell": {"a": 7.778, "c": 18.494}, "sites": [["Li", "3a", 0, 0, 0], ["Li", "9e", 0.5, 0, 0], ["Dy", "9d", 0.5, 0, 0.5], ["Tm", "3b", 0, 0, 0.5], ["S", "6c", 0, 0, 0.25], ["S", "18h", 0.1651, 0.8349, 0.5828]], "relaxed_in": "r²SCAN", "starting_structure": "a calculated one from the Alexandria database"}, "ground_state": {"method": "r²SCAN", "program": "our DFT code", "energy_above_hull_meV_per_atom": 1, "band_gap_eV": 2.34, "magnetic_order_without_4f_moments": "none"}, "run_times": {"this_property": ["Our DFT code, HSE06 single point with band energies (16 atoms, 3×3×3 k-mesh, bands at 3 k-points): 2.8 min on 16 vCPUs (Intel Xeon)."]}}